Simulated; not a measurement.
{"formula": "TaCuSn2", "space_group": "P4/nmm", "property": "plasma frequency and Fermi velocity", "method": {"name": "r²SCAN", "program": "The DFT code and BoltzTraP2 26.3.1", "known_error": "In our tests on 28 metals, its plasma frequencies missed the measured ones by 13% in the median and were mostly too high, most of all in the magnets Fe and FeSn, at 1.7 and 2.6 times the measured."}, "notes": ["BoltzTraP2 interpolated the bands from 5796 irreducible k-points. The sums over the Fermi surface are at 300 K, without spin–orbit coupling. The plasma frequency is Drude's, unscreened. All electrons are taken to have one mean free path λ, which isn't calculated. Correlations that make electrons heavier are left out.", "The remaining notes are on the crystal's structure and ground state.", "r²SCAN puts grey tin, the reference for Sn, about 0.1 eV per atom too far below white tin, the metal (against the real difference in Mehl et al., arXiv:2010.07168). So a metal's formation energy can be about 0.1 eV too high for each Sn atom, as our fit to measured intermetallics also finds, with a wide scatter. That changes its energy above the hull only where elemental Sn is a competing phase."], "values": {"plasma_frequency_eV": 1.75, "rms_fermi_velocity_1e5_m_per_s": 2.71, "resistivity_times_mean_free_path_1e-16_ohm_m2": 51.3, "lowest_plasma_frequency_eV": 1.3, "highest_plasma_frequency_eV": 1.94, "resistivity_times_mean_free_path_along_best_axis_1e-16_ohm_m2": 43.0, "resistivity_times_mean_free_path_along_worst_axis_1e-16_ohm_m2": 83.9}, "structure": {"origin_choice": 2, "cell": {"a": 4.054, "c": 9.03}, "sites": [["Ta", "2c", 0.25, 0.25, 0.2595], ["Cu", "2a", 0.75, 0.25, 0], ["Sn", "2b", 0.75, 0.25, 0.5], ["Sn", "2c", 0.25, 0.25, 0.8198]], "relaxed_in": "r²SCAN", "starting_structure": "a guess, made by putting other elements into a known structure and scaling its cell"}, "ground_state": {"method": "r²SCAN", "program": "dft", "energy_above_hull_meV_per_atom": 188, "magnetic_order": "none"}, "notes_on_the_results": {"notes": ["The plasma frequency is 1.94 eV in the ab plane and 1.30 along c, with a root mean square of 1.75. On their own k-mesh, these sums have 0.30 states per eV and atom at the Fermi level.", "The resistivity times λ is 43.0 × 10⁻¹⁶ Ω m² in the ab plane and 83.9 along c, with a harmonic mean of 51.3."]}, "run_times": {"this_property": ["r²SCAN single point with band energies, 2 runs (8 atoms, 294 k-points): 17 s (bands at 135 k-points) and 19 s (bands at 60 k-points) on 4 vCPUs (AMD EPYC).", "r²SCAN single point with band energies, 13 runs (8 atoms, 294 k-points): from 9 s (bands at 324 k-points) to 26 s (bands at 1,449 k-points) on 16 vCPUs, summing to 3.6 min.", "BoltzTraP2, band interpolation and Boltzmann transport, 5 runs (8 atoms, 4 bands): from 3 s (60 irreducible k-points) to 34 s (2,176 irreducible k-points) on 4 vCPUs (AMD EPYC), summing to 50 s.", "BoltzTraP2, band interpolation and Boltzmann transport (8 atoms, 4 bands, 5,796 irreducible k-points): 3.0 min on 32 vCPUs (AMD EPYC).", "Together these used 2.7 vCPU-hours."]}}